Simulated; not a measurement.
{"film": "amorphous In–Ga–Zn oxide (In:Ga:Zn = 10:1:1)", "defect": "one H in an oxygen vacancy", "method": "Plane-wave PAW DFT in VASP 6.6.1, with the potentials In_d, Ga_d_GW, Zn, O and H, at 450 eV, in a periodic amorphous cell of about 72 metal atoms, made self-consistent at the one k-point (¼, ¼, ¼). Each run begins with a rough one in PBEsol, which in a charged cell gives a BRMIX warning, as it starts from neutral atoms. Every run is a single point at a structure that r²SCAN relaxed in our DFT code, in a cell that a learned potential had quenched. A defect's structure is a minimum from a search about one site. It needn't be the lowest there, nor its charge the stable one. The cell has one defect for about 100 O, and a uniform background cancels any charge. Its O are matched to the perfect film's by the least movement, which also names any vacant site, and a distance from the defect is from the nearest of that site and its H. r²SCAN and LAK are meta-GGAs, and HSE06 is a screened hybrid. A hyperfine coupling, as ESR or ENDOR sees it, is between the cell's one unpaired electron and a nucleus, with the atoms at rest, scalar relativity and no spin–orbit coupling. It has an isotropic (Fermi contact) part and a dipolar one, and its principal values include both. The core's polarisation is included for O, and left out for the metals. The nuclear g-factors are 5.586 for ¹H, −0.758 for ¹⁷O, 1.231 for ¹¹⁵In, 1.344 for ⁶⁹Ga and 0.350 for ⁶⁷Zn, from PySCF's table. An atom's spin is that within its own sphere, so the atoms' spins add up to less than one, and H's small sphere holds only about 37% of a neutral H atom's. The spread is the share of the atoms over which the spin lies, by the participation ratio of their spins' sizes. The pattern's standard deviation is that in field of all the ESR lines together, resolved splittings included, from the couplings of all the cell's In, Ga and H, taken as those isotopes, over all directions, at a g of 2 and in a much greater field. It isn't one line's width, and where one nucleus gives most of it, ESR may see separate lines. In, Ga and Zn count as bonded to O within 2.65, 2.35 and 2.5 Å, and to H within 2.45, 2.2 and 2.25, and H to O within 1.3.", "film's_making": "The film is modelled by 7 cubic, periodic and stoichiometric cells of 177 atoms, with no surface and no hydrogen of their own. A learned potential cooled each from a melt, at 30 K/ps from 1,900 to 700 K, at no pressure. Most compositions were cooled more slowly, but those like this one then tend to crystallise. 1 more of this film's cells was dropped for beginning to crystallise. r²SCAN relaxed the cells to zero pressure, though a cube keeps a shear stress of about 1 GPa, and aged them: it put a vacancy (neutral, and +2) or a proton at each O, or a hydride beside each metal atom, relaxed, undid that and relaxed again, and kept any form that was over 0.04 eV lower with no O–O or metal–metal bond. A wider search can still find lower ones. A sputtered or ALD film isn't made so, and its structure may differ.", "known_errors": "Such a form is almost never the stable one, and many sites have none. Of about 2,100, 99% lay over the mean of the two neighbouring charges in HSE06, and a neutral H atom by 1.7 to 3.2 eV. In eight small radicals in r²SCAN, each element's largest principal values were on average within 3% of those of PySCF with all electrons. In another, whose spin lies in a p orbital of O, r²SCAN's isotropic part there was 50% too large, and HSE06's 4%. At a Zn with spin in its d shell, the core's term that is left out can exceed the isotropic coupling. In six defects' cells in r²SCAN, four k-points moved the largest isotropic coupling by at most 3%, though in three the gap closed, so a larger cell, which wasn't tried, might not hold the electron so. LAK's and HSE06's values are at r²SCAN's structure, and would differ at their own. No second code has repeated a film.", "lab_check": "Against the largest principal values at ten nuclei, of interstitial Zn in ZnSe, H in CaF₂, muonium in MgO and the radicals ZnH, GaO and InO, HSE06's median miss was 5%, with eight within 30%, which passes our bars of 15% and three quarters. r²SCAN's was 5%, and LAK's 6%. But the only Ga and In among them, in GaO and InO, were 46 and 68% too small in HSE06, 30 and 44% in r²SCAN, and 10 and 12% in LAK. We found no measured coupling of a vacancy, or in a film.", "series": "Hyperfine couplings: single H atoms in oxygen vacancies in amorphous In–Ga–Zn oxide (In:Ga:Zn = 10:1:1)", "cell": {"name": "cell 6, site 79", "atoms_with_no_defect": "In60 Ga6 Zn6 O105", "side_Å": 13.31, "film's_density_g/cm³": 6.57}, "charge": "0", "hydrogen_is": "H on metal", "metals_about_the_vacant_site_in_the_perfect_film": "In4", "atoms_within_4_Å_of_the_defect_or_described_below,_by_their_numbers_in_this_cell,_xyz_in_Å": "the vacant site: 0.42 -0.35 -0.10; H 176: 0.00 0.00 0.00; In 1: -0.37 -1.06 -1.66; In 21: -0.72 1.84 -0.16; In 26: 1.56 -1.88 0.46; O 173: 1.66 -0.64 2.10; O 143: -0.96 1.41 1.93; O 95: -0.90 0.98 -2.23; In 46: -0.28 -0.54 2.73; O 155: -2.12 -1.96 -0.96; O 112: 1.10 2.77 -0.97; O 167: -2.31 -0.90 2.12; O 166: -3.21 0.99 -0.28; O 93: 0.42 -3.76 0.32; O 89: 1.87 2.16 1.99; O 125: 3.06 -2.70 -0.69; O 154: 2.10 0.46 -3.19; In 47: -3.59 -0.91 0.43; O 86: -0.19 -1.33 -3.73; Zn 67: -2.85 1.10 -2.30; In 9: 0.74 -4.38 2.33", "about_this_form": ["This form is a separate and much higher structure, and not the next lower charge's form with one electron fewer.", "In r²SCAN this form's highest filled level lies over the conduction edge or within 0.3 eV of it, so in a larger cell the band may take its electrons."], "electrons": "one more than O²⁻, OH⁻, H⁻ and H₂ need", "spin's_spread": {"r²SCAN": 0.06, "LAK": 0.058, "HSE06": 0.055}, "atom_with_the_most_spin_in_its_sphere": {"r²SCAN": "In 1", "LAK": "In 1", "HSE06": "In 1"}, "nuclei,_which_are_any_H_and_the_atoms_with_the_most_spin_or_contact_density": [{"nucleus": "¹H of atom 176", "neighbours_(and_how_many_O_each_metal_has)": "In at 1.98 Å (5 O), In at 2.00 Å (3 O); nearest O at 2.58 and 2.60 Å", "spin_in_s,_p_and_d": {"r²SCAN": "0.077 0.002 0.000", "LAK": "0.071 0.002 0.000", "HSE06": "0.072 0.002 0.000"}, "isotropic_coupling_MHz": {"r²SCAN": 302, "LAK": 277, "HSE06": 280}, "principal_values_MHz": {"r²SCAN": [297, 298, 312], "LAK": [272, 273, 288], "HSE06": [274, 275, 290]}}, {"nucleus": "¹¹⁵In of atom 1", "neighbours": "O at 2.09, 2.09 and 2.18 Å; H at 2.00 Å; nearest metal In at 2.98 Å", "from_the_defect_Å": 1.88, "in_the_perfect_film": "O at 2.06, 2.09, 2.11 and 2.15 Å; nearest metal In at 3.23 Å", "moved_from_there_Å": 0.26, "spin_in_s,_p_and_d": {"r²SCAN": "0.056 0.057 0.011", "LAK": "0.061 0.067 0.009", "HSE06": "0.064 0.059 0.011"}, "isotropic_coupling_MHz": {"r²SCAN": 1779, "LAK": 1823, "HSE06": 1806}, "principal_values_MHz": {"r²SCAN": [1706, 1717, 1916], "LAK": [1740, 1753, 1977], "HSE06": [1728, 1739, 1951]}}, {"nucleus": "¹¹⁵In of atom 26", "neighbours": "O at 2.06, 2.07, 2.20 and 2.24 Å; nearest metal In at 2.98 Å", "from_the_defect_Å": 1.99, "in_the_perfect_film": "O at 2.12, 2.12, 2.15, 2.16 and 2.18 Å; nearest metal Ga at 3.14 Å", "moved_from_there_Å": 1.82, "spin_in_s,_p_and_d": {"r²SCAN": "0.053 0.041 0.008", "LAK": "0.056 0.049 0.006", "HSE06": "0.062 0.043 0.009"}, "isotropic_coupling_MHz": {"r²SCAN": 1664, "LAK": 1695, "HSE06": 1754}, "principal_values_MHz": {"r²SCAN": [1610, 1620, 1761], "LAK": [1633, 1644, 1807], "HSE06": [1696, 1706, 1862]}}, {"nucleus": "¹⁷O of atom 93", "neighbours_(and_how_many_O_each_metal_has)": "In at 2.13 Å (5 O), In at 2.20 Å (4 O), In at 2.23 Å (6 O), In at 2.36 Å (6 O)", "from_the_defect_Å": 3.44, "in_the_perfect_film": "In at 2.02 Å (5 O), In at 2.11 Å (5 O), In at 2.11 Å (6 O)", "moved_from_there_Å": 0.6, "spin_in_s,_p_and_d": {"r²SCAN": "0.006 0.043 0.000", "LAK": "0.006 0.046 0.000", "HSE06": "0.006 0.043 0.000"}, "isotropic_coupling_MHz": {"r²SCAN": -52.4, "LAK": -54.3, "HSE06": -54.2}, "principal_values_MHz": {"r²SCAN": [-44.0, -44.0, -69.1], "LAK": [-45.9, -46.1, -70.9], "HSE06": [-45.2, -45.5, -71.8]}}, {"nucleus": "¹¹⁵In of atom 21", "neighbours": "O at 2.10, 2.15, 2.20, 2.25 and 2.63 Å; H at 1.98 Å; nearest metal Zn at 3.07 Å", "from_the_defect_Å": 1.98, "in_the_perfect_film": "O at 2.13, 2.14, 2.14, 2.17 and 2.30 Å; nearest metal Zn at 3.08 Å", "moved_from_there_Å": 0.27, "spin_in_s,_p_and_d": {"r²SCAN": "0.020 0.017 0.011", "LAK": "0.020 0.019 0.009", "HSE06": "0.024 0.018 0.011"}, "isotropic_coupling_MHz": {"r²SCAN": 601, "LAK": 558, "HSE06": 642}, "principal_values_MHz": {"r²SCAN": [574, 578, 651], "LAK": [531, 534, 610], "HSE06": [613, 617, 696]}}, {"nucleus": "¹⁷O of atom 125", "neighbours_(and_how_many_O_each_metal_has)": "Ga at 2.03 Å (5 O), In at 2.07 Å (4 O), In at 2.10 Å (5 O), In at 2.29 Å (6 O)", "from_the_defect_Å": 3.58, "in_the_perfect_film": "Ga at 2.00 Å (5 O), In at 2.09 Å (5 O), In at 2.15 Å (5 O), In at 2.36 Å (6 O)", "moved_from_there_Å": 0.48, "spin_in_s,_p_and_d": {"r²SCAN": "0.004 0.041 0.000", "LAK": "0.004 0.046 0.000", "HSE06": "0.004 0.041 0.000"}, "isotropic_coupling_MHz": {"r²SCAN": -36.5, "LAK": -38.1, "HSE06": -36.8}, "principal_values_MHz": {"r²SCAN": [-28.1, -28.4, -53.0], "LAK": [-29.7, -29.8, -54.8], "HSE06": [-28.2, -28.6, -53.6]}}, {"nucleus": "¹¹⁵In of atom 9", "neighbours": "O at 2.11, 2.12, 2.13, 2.21 and 2.21 Å; nearest metal In at 3.21 Å", "from_the_defect_Å": 4.72, "in_the_perfect_film": "O at 2.02, 2.13, 2.14, 2.23 and 2.27 Å; nearest metal In at 3.22 Å", "moved_from_there_Å": 0.37, "spin_in_s,_p_and_d": {"r²SCAN": "0.002 0.001 0.001", "LAK": "0.002 0.001 0.001", "HSE06": "0.002 0.001 0.001"}, "isotropic_coupling_MHz": {"r²SCAN": 61.0, "LAK": 46.1, "HSE06": 48.0}, "principal_values_MHz": {"r²SCAN": [58.9, 59.1, 65.0], "LAK": [43.8, 44.1, 50.4], "HSE06": [45.9, 46.1, 52.0]}}], "ESR_pattern's_standard_deviation_mT": {"whole": {"r²SCAN": 258.0, "LAK": 262.3, "HSE06": 267.1}, "without_the_nucleus_that_adds_most": {"r²SCAN": 182.0, "LAK": 183.5, "HSE06": 192.1}}, "run_times": ["r²SCAN single point with spin, and hyperfine couplings, in VASP (177 atoms): 1,485 s on 16 vCPUs (AMD EPYC).", "LAK single point with spin, and hyperfine couplings, in VASP (177 atoms): 4,777 s on 16 vCPUs (AMD EPYC).", "HSE06 single point with spin, and hyperfine couplings, in VASP (177 atoms): 2,623 s on 32 vCPUs (AMD EPYC)."]}